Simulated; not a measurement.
{"formula": "Ba2AlTeO6", "space_group": "R-3m", "property": "electric field gradients and quadrupole couplings", "method": {"name": "r²SCAN", "program": "dft", "known_error": "In our tests on 74 crystals, 83 quadrupole couplings of various elements lay typically 10% from the measured ones, and within 25% four times in five, though small ones can be far off."}, "notes": ["The gradients are for atoms at rest. Vzz is the tensor's principal value of largest size. A coupling is the size of eQVzz/h, for the isotope's tabulated quadrupole moment Q (Stone, IAEA, INDC(NDS)-0833, 2021). A site's number counts its element's sites in the structure's order.", "Spin–orbit coupling is left out, which can move the gradients at and beside Te. In our tests it moved some heavy elements' by next to nothing, and Bi's in Bi₂Se₃ by over half.", "The remaining notes are on the crystal's structure and ground state.", "The gap in r²SCAN is typically 20 to 30% too narrow, by our tests."], "values": {"sites": {"Ba1": {"Vzz_1e21_V_per_m2": 3.04, "asymmetry": 0.0, "isotope": "137Ba", "quadrupole_coupling_size_MHz": 17.4, "highest_NQR_line_MHz": 8.68}, "Ba2": {"Vzz_1e21_V_per_m2": 6.58, "asymmetry": 0.0, "isotope": "137Ba", "quadrupole_coupling_size_MHz": 37.5, "highest_NQR_line_MHz": 18.8}, "Al": {"Vzz_1e21_V_per_m2": 1.68, "asymmetry": 0.0, "Vzz_axis": "along c", "isotope": "27Al", "quadrupole_coupling_size_MHz": 5.94, "highest_NQR_line_MHz": 1.78}, "Te1": {"Vzz_1e21_V_per_m2": 2.32, "asymmetry": 0.0}, "Te2": {"Vzz_1e21_V_per_m2": -3.28, "asymmetry": 0.0}, "O1": {"Vzz_1e21_V_per_m2": 9.23, "asymmetry": 0.45, "isotope": "17O", "quadrupole_coupling_size_MHz": 5.72, "highest_NQR_line_MHz": 1.65}, "O2": {"Vzz_1e21_V_per_m2": 5.84, "asymmetry": 0.05, "isotope": "17O", "quadrupole_coupling_size_MHz": 3.61, "highest_NQR_line_MHz": 1.08}}}, "structure": {"cell": {"a": 5.839, "c": 28.908}, "sites": [["Ba", "6c", 0, 0, 0.1246], ["Ba", "6c", 0, 0, 0.2854], ["Al", "6c", 0, 0, 0.4056], ["Te", "3a", 0, 0, 0], ["Te", "3b", 0, 0, 0.5], ["O", "18h", 0.1479, 0.8521, 0.4583], ["O", "18h", 0.16, 0.84, 0.6227]], "relaxed_in": "r²SCAN", "starting_structure": "a calculated one from the Alexandria database"}, "ground_state": {"method": "r²SCAN", "program": "dft", "energy_above_hull_meV_per_atom": 102, "magnetic_order": "none"}, "notes_on_the_results": {"notes": ["By Löwdin's projections, Al's p orbital along the axis of Vzz holds 0.44 electrons, and the two across it 0.46 each on average. These counts move charge from anions to cations, so they compare only between sites with like neighbours, and to about 0.03 electron. In our tests an imbalance of under 0.2 electron followed the gradient poorly."]}, "run_times": {"this_property": ["r²SCAN single point with electric field gradients (20 atoms, 196 k-points): 18 s on 4 vCPUs (AMD EPYC).", "r²SCAN single point (20 atoms, 196 k-points): 38 s on 4 vCPUs (AMD EPYC).", "Together these used 3.7 vCPU-minutes."]}}